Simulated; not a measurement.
{"formula": "CrCo3", "space_group": "Pmmn", "property": "Bader charges", "method": {"name": "r²SCAN, with Bader's analysis of the density", "program": "our DFT code", "known_error": "In our tests on over 100 crystals, our DFT code's and VASP's mean charges of an element differed by 0.01 e in the median, and by about 0.3 e at most, in perchlorates, where our DFT code's match a calculation with all the electrons."}, "notes": ["A Bader charge is not an oxidation state: in a salt it's usually smaller, and in an alloy it also counts how the atoms share the space.", "Our own script averages the atoms' charges, and gives any maximum of the density on a bond between two like atoms of a non-metal or metalloid to those atoms.", "Electrons between the atoms, as in an electride, count as an atom's unless the density has a maximum there.", "The remaining notes are on the crystal's structure and ground state.", "r²SCAN puts the magnetic metals Cr, Fe and Co too low in energy beside many of their compounds, so one that has been made can seem unstable, most of all where that element is among its competing phases.", "r²SCAN can give a metal moments that are too large, or that the real one lacks, and can choose the wrong order."], "caution": "The crystal's structure or ground state is in some doubt; see the notes after the results.", "values": {"mean_charges_e": {"Cr": 0.75, "Co": -0.25}, "mean_basin_volumes_Å3": {"Cr": 9.9, "Co": 11.5}}, "structure": {"origin_choice": 2, "cell": {"a": 4.038, "b": 5.003, "c": 4.392}, "sites": [["Cr", "2a", 0.25, 0.25, 0.1604], ["Co", "2b", 0.25, 0.75, 0.1795], ["Co", "4e", 0.25, 0.0015, 0.6609]], "relaxed_in": "r²SCAN", "starting_structure": "a calculated one from the Alexandria database"}, "ground_state": {"method": "r²SCAN", "program": "our DFT code", "energy_above_hull_meV_per_atom": 157, "magnetic_order": "ferrimagnetic"}, "notes_on_the_results": {"notes": ["The remaining notes are on the crystal's structure and ground state.", "Another structure of this formula, one from the Materials Project in space group P6_3/mmc, lies 17 meV per atom below the crystal."]}, "run_times": {"this_property": ["Our DFT code, r²SCAN single point with Bader charges (8 atoms, 1,008 k-points, spin-polarised): 38 s on 16 vCPUs (AMD EPYC)."]}}